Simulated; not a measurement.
{"formula": "Fe5ZnAl2", "space_group": "I4/mmm", "property": "plasma frequency and Fermi velocity", "method": {"name": "r²SCAN", "program": "The DFT code and BoltzTraP2 26.3.1", "known_error": "In our tests on 28 metals, its plasma frequencies missed the measured ones by 13% in the median and were mostly too high, most of all in the magnets Fe and FeSn, at 1.7 and 2.6 times the measured."}, "notes": ["BoltzTraP2 interpolated the bands from 1269 irreducible k-points. The sums over the Fermi surface are at 300 K, without spin–orbit coupling. The plasma frequency is Drude's, unscreened. All electrons are taken to have one mean free path λ, which isn't calculated. Correlations that make electrons heavier are left out.", "These are the figures of the magnetic order that is given, and can change much with that order.", "The remaining notes are on the crystal's structure and ground state.", "r²SCAN puts the magnetic metals Cr, Fe and Co too low in energy beside many of their compounds, so one that has been made can seem unstable, most of all where that element is among its competing phases.", "r²SCAN can give a metal moments that are too large, or that the real one lacks, and can choose the wrong order."], "caution": "The crystal's structure or ground state is in some doubt; see the notes after the results.", "values": {"plasma_frequency_eV": 4.78, "rms_fermi_velocity_1e5_m_per_s": 3.55, "resistivity_times_mean_free_path_1e-16_ohm_m2": 10.2, "lowest_plasma_frequency_eV": 4.75, "highest_plasma_frequency_eV": 4.79, "resistivity_times_mean_free_path_along_best_axis_1e-16_ohm_m2": 9.08, "resistivity_times_mean_free_path_along_worst_axis_1e-16_ohm_m2": 10.9, "spin_polarisation_of_current_percent": 56}, "structure": {"cell": {"a": 5.989, "c": 5.53}, "sites": [["Fe", "2a", 0, 0, 0], ["Fe", "8f", 0.25, 0.25, 0.25], ["Zn", "2b", 0, 0, 0.5], ["Al", "4c", 0, 0.5, 0]], "relaxed_in": "r²SCAN", "starting_structure": "a calculated one from the Alexandria database"}, "ground_state": {"method": "r²SCAN", "program": "dft", "energy_above_hull_meV_per_atom": 125, "magnetic_order": "ferromagnetic"}, "notes_on_the_results": {"notes": ["The plasma frequency is 4.79 eV in the ab plane and 4.75 along c, with a root mean square of 4.78.", "The resistivity times λ is 10.9 × 10⁻¹⁶ Ω m² in the ab plane and 9.08 along c, with a harmonic mean of 10.2.", "The mean plasma frequency is 4.22 eV for the majority spin and 2.24 eV for the minority spin, which add in squares. In these sums the two spins have 0.17 and 0.69 states per eV and atom, with root-mean-square velocities of 7.05 and 1.86 × 10⁵ m/s. With one relaxation time, the current's spin polarisation is 56%, in favour of the majority spin.", "The remaining notes are on the crystal's structure and ground state.", "Started from a learned potential's guess instead, DFT relaxes the crystal into another form, with space group I4/mmm and 12.44 Å³ per atom, which is 81 meV per atom lower, and which the energy above the hull doesn't count."]}, "run_times": {"this_property": ["r²SCAN single point with band energies, 8 runs (8 atoms, 864 k-points, spin-polarised): from 8 s (bands at 75 k-points) to 32 s (bands at 320 k-points) on 16 vCPUs, summing to 2.5 min.", "BoltzTraP2, band interpolation and Boltzmann transport, 4 runs (8 atoms, 12 bands): from 21 s (75 irreducible k-points) to 32 s (1,269 irreducible k-points) on 4 vCPUs (AMD EPYC), summing to 99 s.", "Together these used 47 vCPU-minutes."]}}